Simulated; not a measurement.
{"formula": "CoPt0.5Sn0.5F6", "space_group": "R-3", "property": "random alloy", "of": {"alloy": "CoPt1-xSnxF6", "x": 0.5}, "method": {"name": "r²SCAN+U (U = 2.3 eV on Co) on a special quasirandom cell of 128 atoms, at 0 K and without the entropy of mixing; the gap is HSE06's without spin–orbit coupling, from that cell's highest filled level to its lowest empty one", "program": "The DFT code, and icet 4.0 for the arrangement", "known_error": "In our tests on 44 magnetic insulators of 3d metals, HSE06 missed the measured gap, mostly an edge of absorption, by 0.7 eV on average, and was usually too wide."}, "notes": ["The gap is that of one small arrangement, whose outermost levels may lie on a few atoms, so it can differ in a larger cell.", "In our tests two codes' mixing energies differed by up to 1.3 meV per atom, which here would be 0.04 eV in the interaction parameter.", "r²SCAN+U can choose the wrong magnetic order for an end member, or give one to a crystal that really has none.", "Spin–orbit coupling is left out, which may narrow the gap.", "The distances are means over each shared site's 6 nearest atoms."], "values": {"band_gap_eV": 3.49, "mixing_energy_meV_per_atom": 1.0, "interaction_parameter_eV_per_shared_site": 0.031, "formation_energy_eV_per_atom": -2.246, "net_spin_moment_μB_per_atom": 0.38, "mean_sizes_of_spin_moments_in_atomic_spheres_μB": {"Co": 2.64}, "density_g_per_cm3": 5.34, "volume_Å3_per_atom": 12.82, "volume_above_vegards_law_percent": -0.4, "mean_nearest_neighbour_distances_Å": {"Pt–F": 1.95, "Sn–F": 1.97}}, "structure": {"cell": {"a": 5.078, "c": 13.78}, "sites": [["Co", "3a", 0, 0, 0], [{"Pt": 0.5, "Sn": 0.5}, "3b", 0, 0, 0.5], ["F", "18f", 0.0075, 0.3624, 0.2488]], "relaxed_in": "r²SCAN+U", "starting_structure": "one between the relaxed CoPtF6 and CoSnF6, both begun in the structure of CoPtF6, which is a measured one from the Crystallography Open Database"}, "ground_state": {"method": "r²SCAN+U", "program": "dft", "energy_above_hull_meV_per_atom": 1}, "notes_on_the_results": {"notes": ["The cell's spins were started in the ferromagnetic order that was found for CoPtF6, with its ions' orbitals filled as in the end members. Another cell, which was started in CoSnF6's order, gave a mixing energy of 1.0 meV per atom, at x = 0.5. No other start was tried, so a lower state may exist, and a real alloy's spins may be disordered. The mixing energy is taken from each end member's own lowest state, which for CoSnF6 is antiferromagnetic.", "The structure is the supercell's average, in CoPtF6's symmetry, and the atoms lie up to 0.07 Å from its sites. A learned potential took the relaxation's first steps, and DFT finished it.", "The formation energy is relative to Co's fitted energy, fcc Pt, grey Sn and F₂'s fitted energy."]}, "run_times": {"this_property": ["r²SCAN+U single point, 14 runs: from 5 s (8 atoms, 98 k-points, light settings) to 20 s (8 atoms, 432 k-points, spin-polarised) on 4 vCPUs (AMD EPYC), summing to 2.0 min.", "r²SCAN+U single point, 4 runs (spin-polarised): from 9 s (16 atoms, 64 k-points, light settings) to 28 s (16 atoms, 256 k-points) on 16 vCPUs (AMD EPYC), summing to 70 s.", "r²SCAN+U search for the lowest filling of the orbitals, 5 runs (spin-polarised, light settings): from 5 s to 16 s (both of those: 8 atoms, 3×3×3 k-mesh) on 4 vCPUs (AMD EPYC), summing to 53 s.", "r²SCAN+U relaxation (8 atoms, 98 k-points, spin-polarised, 7 steps): 13 s on 4 vCPUs (AMD EPYC).", "r²SCAN+U single point with band energies, 3 runs (8 atoms, 8×8×8 k-mesh, spin-polarised): from 9 s (bands at 49 k-points) to 14 s (bands at 138 k-points) on 16 vCPUs (AMD EPYC), summing to 32 s.", "r²SCAN+U single point with band energies (8 atoms, 4×4×4 k-mesh, bands at 11 k-points, spin-polarised): 9 s on 4 vCPUs (AMD EPYC).", "r²SCAN+U+SOC single point with band energies (8 atoms, 4×4×4 k-mesh, bands at 11 k-points): 30 s on 4 vCPUs (AMD EPYC).", "The learned potential PET-OMat, first guess at the structure, which DFT may not use (8 atoms): 13 s on 4 vCPUs (Intel Xeon).", "r²SCAN+U single point, 14 runs: from 4 s (8 atoms, 98 k-points, light settings) to 17 s (8 atoms, 392 k-points, spin-polarised) on 4 vCPUs, summing to 2.2 min.", "r²SCAN+U single point, 5 runs (spin-polarised): from 4 s (16 atoms, 54 k-points, light settings) to 9.5 min (128 atoms, 3×3×3 k-mesh) on 16 vCPUs, summing to 16 min.", "r²SCAN+U relaxation, 2 runs (8 atoms, spin-polarised): 25 s (4×4×4 k-mesh, 6 steps) and 31 s (98 k-points, 7 steps) on 4 vCPUs (Intel Xeon).", "r²SCAN+U relaxation, 2 runs (128 atoms, 8 k-points, spin-polarised, 6 steps): 7.7 min each on 16 vCPUs (Intel Xeon).", "r²SCAN+U single point with band energies, 4 runs (spin-polarised): from 13 s (16 atoms, 196 k-points, bands at 47 k-points) to 27 min (128 atoms, 3×3×3 k-mesh, bands at 53 k-points) on 16 vCPUs, summing to 35 min.", "The learned potential PET-OMat, relaxations of the shaken end members, with the choice of their supercell, 2 runs (128 atoms): 40 to 46 s each on 4 vCPUs (AMD EPYC).", "icet and the learned potential PET-OMat, search for a special quasirandom structure, and its relaxation to start DFT from, 2 runs (128 atoms): 55 to 60 s each on 4 vCPUs (AMD EPYC).", "HSE06 single point (128 atoms, 8 k-points, spin-polarised): 14 min on 32 vCPUs (Intel Xeon).", "Together these used 27 vCPU-hours.", "Of these, the runs added for a random alloy's supercell (methods run: r²SCAN+U, a learned potential, HSE06) used 27 vCPU-hours.", "A calculation may also rest on runs that weren't added for it.", "Its runs, timed or not, include those on its pure end members."]}}